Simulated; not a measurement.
{"formula": "BaMnO3", "space_group": "P6_3/mmc", "property": "surface energy and band edges", "of": {"face": "(2 1 -3 0)", "termination": "O, with O at 0.28 Å, Ba at 0.76 Å and O at 1.11 Å beneath it as cut"}, "method": {"name": "r²SCAN+U (U = 1.7 eV on Mn) on a slab, with HSE06 for the band edges that are marked so", "program": "dft", "known_error": "Magnets with a gap are untested, and on ten faces of other crystals ionisation energies were on average 0.8 eV too low in r²SCAN and 0.4 eV off in HSE06, and up to 1.7 and 1.1 too low. No slab in those tests had a U."}, "notes": ["The slab was started in the crystal's magnetic order, and no other was tried at the face.", "The band edges are the crystal's own, and leave out the face's states in the gap.", "The moments are sizes, for each element's outermost atoms, however deep those lie. Each is within a sphere whose radius is about 0.4 of its atom's shortest bond, so a change in that bond at the face changes the value by that alone.", "The cut isn't flat, but goes round some atoms.", "The cut breaks 32.8 Ba–O (2.86 to 3.04 Å) bonds per nm², for the two new faces together.", "With a U, the d or f electrons at a face may have several states, and no other was sought.", "The slab is bare and stoichiometric. A learned potential (PET-OMat) chose its cut and starting positions, from which r²SCAN+U relaxed it, with its middle held. A reconstruction may have been missed.", "The remaining notes are on the crystal's structure and ground state.", "In our tests on oxides, the gap in r²SCAN with a U missed measured ones by 0.5 eV on average, and was about as often too wide as too narrow.", "r²SCAN+U can choose the wrong magnetic order, or give one to a crystal that really has none."], "values": {"surface_energy_J_per_m2": 0.89, "ionisation_energy_eV": 5.84, "electron_affinity_eV": 3.09, "ionisation_energy_hse06_eV": 6.64, "electron_affinity_hse06_eV": 2.76, "gap_at_face_eV": 1.93, "filled_surface_states_above_valence_top_eV": 0.81, "tensile_surface_stress_averaged_over_directions_N_per_m": -0.1, "outer_atoms_move_out_from_slab_middle_A": {"O": -0.14}, "moment_within_spheres_of_topmost_atoms_μB": {"Mn": 2.47}, "their_moment_within_spheres_in_the_crystal_μB": {"Mn": 2.54}}, "structure": {"cell": {"a": 5.715, "c": 4.842}, "sites": [["Ba", "2c", "1/3", "2/3", 0.25], ["Mn", "2a", 0, 0, 0], ["O", "6h", 0.8517, 0.7034, 0.25]], "relaxed_in": "r²SCAN+U (U = 1.7 eV on Mn)", "starting_structure": "a measured one from the Crystallography Open Database", "slab": {"atoms": 100, "thickness_A": 18.7, "surface_cell": {"a": 4.84, "b": 15.12, "gamma": 90.0}}}, "ground_state": {"method": "r²SCAN+U", "program": "dft", "energy_above_hull_meV_per_atom": 0, "magnetic_order": "antiferromagnetic"}, "run_times": {"this_property": ["The learned potential PET-OMat, first guess at the structure, which DFT may not use (20 atoms): 11 s on 4 vCPUs (Intel Xeon).", "The learned potential PET-OMat, screening and relaxations of candidate slabs, 4 runs: from 2.5 min (at most 96 atoms, 1 face) to 12 min (at most 200 atoms, 5 faces) on 16 vCPUs (AMD EPYC), summing to 22 min.", "r²SCAN+U relaxation in a fixed cell, 6 runs (spin-polarised, cell with vacuum): from 32 s (40 atoms, 8 k-points, 4 steps) to 4.1 min (100 atoms, 8 k-points, 5 steps) on 16 vCPUs (AMD EPYC), summing to 9.7 min.", "r²SCAN+U single point, 9 runs (spin-polarised, cell with vacuum): from 21 s (40 atoms, 9 k-points) to 3.5 min (100 atoms, 10 k-points) on 16 vCPUs (AMD EPYC), summing to 10 min.", "r²SCAN+U single point, 3 runs (20 atoms, spin-polarised): from 26 s (75 k-points) to 32 s (70 k-points) on 4 vCPUs (AMD EPYC), summing to 87 s.", "r²SCAN+U single point with band energies, 3 runs (spin-polarised, cell with vacuum): from 1.9 min (60 atoms, 15 k-points, bands at 18 k-points) to 8.0 min (100 atoms, 10 k-points, bands at 18 k-points) on 16 vCPUs (AMD EPYC), summing to 13 min.", "r²SCAN+U single point with band energies (20 atoms, 32 k-points, bands at 1 k-point, spin-polarised): 27 s on 4 vCPUs (AMD EPYC).", "HSE06 single point (20 atoms, 32 k-points, spin-polarised): 21 s on 16 vCPUs (AMD EPYC).", "HSE06 single point, 3 runs (spin-polarised, cell with vacuum): from 32 min (40 atoms, 6 k-points) to 51 min (60 atoms, 3 k-points) on 16 vCPUs (AMD EPYC), summing to 2.1 h.", "Together these used 48 vCPU-hours.", "These runs were for 3 cuts of its faces together."]}}